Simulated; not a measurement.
{"formula": "Ti2P", "space_group": "Pnma", "property": "orbital make-up of the electronic states", "method": {"name": "r²SCAN, with Löwdin's projections of the states", "program": "our DFT code", "known_error": "In our tests on 61 crystals, our DFT code and VASP agreed within 0.05 eV on a centre and 1 point on a share nine times in ten, but another choice of orbitals often changes a share by 10 to 60% of itself, and typically moves a centre by 0.1 eV, or by 0.3 for an early metal's d and 0.7 for a metal's p."}, "notes": ["Our DFT code projects the states on free atoms' orbitals, made orthogonal by Löwdin's method, and our own script averages over energy, so counts and shares are approximate.", "A shell's centre is the mean energy of the middle 80% of its filled states, over all its element's atoms, and its marks are the means around their 10% and 90% points. Its count includes its share of the bonds, so a formally empty shell has one too.", "Energies are from the Fermi level, and states are counted down to −17 eV. A shell may have gaps between its marks, so its centre is a mean and needn't be a level. Weight in a distant band can pull a mark far out, and the centre too.", "Densities of states are of both spins, and are converged to about 5%, except beside narrow peaks and in dips. Those at the Fermi level are averaged over about 0.1 eV, so beside a steep edge they take in its tail.", "The rest of the states lies in shells that aren't named, such as most elements' outer s, or in no orbital, as between the atoms. Most metals' empty p shells aren't projected on, so their neighbours' counts and shares take in part of that weight."], "structure": {"cell": {"a": 6.459, "b": 3.435, "c": 7.95}, "sites": [["Ti", "4c", 0.0396, 0.25, 0.1704], ["Ti", "4c", 0.1381, 0.25, 0.5636], ["P", "4c", 0.2519, 0.25, 0.8631]], "relaxed_in": "r²SCAN", "starting_structure": "a calculated one from the Open Quantum Materials Database"}, "values": {"filled_shells": {"Ti 3d": {"electrons_per_atom": 3.1, "centre_eV": -1.59, "lower_mark_eV": -5.3, "upper_mark_eV": -0.2}, "P 3p": {"electrons_per_atom": 3.9, "centre_eV": -4.18, "lower_mark_eV": -5.7, "upper_mark_eV": -2.7}}, "states_at_the_fermi_level_per_eV_per_atom": 0.8, "mean_states_per_eV_per_atom_in_ranges_from_the_fermi_level": {"−1.5 to 0 eV": 1.08, "−0.3 to 0 eV": 1.02, "0 to 0.3 eV": 0.51, "0 to 1.5 eV": 0.55}, "shares_at_the_fermi_level_percent": {"Ti 3d": 89, "P 3p": 3, "the rest": 8}, "states_at_the_fermi_level_per_eV_per_atom_of_its_element": {"Ti 3d": 1.07, "P 3p": 0.072}}, "ground_state": {"method": "r²SCAN", "program": "our DFT code", "energy_above_hull_meV_per_atom": 0, "magnetic_order": "none"}, "notes_on_the_results": {"notes": ["Within 1.5 eV of the Fermi level the density of states, per eV and atom and averaged over about 0.1 eV, is highest (1.64) at −1.20 eV. It stays above half of that from −1.38 to −0.03 eV. Within 1.5 eV of the Fermi level it is lowest (0.35) at +0.30 eV."]}, "run_times": {"this_property": ["Our DFT code, r²SCAN single point with density of states (12 atoms, 300 k-points, 1,710-point k-mesh for the density of states): 25 s on 16 vCPUs (AMD EPYC)."]}}